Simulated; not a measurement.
{"formula": "ZnSc5S8", "space_group": "F-43m", "property": "Bader charges", "method": {"name": "r²SCAN, with Bader's analysis of the density", "program": "our DFT code", "known_error": "In our tests on over 100 crystals, our DFT code's and VASP's mean charges of an element differed by 0.01 e in the median, and by about 0.3 e at most, in perchlorates, where our DFT code's match a calculation with all the electrons."}, "notes": ["Sites are numbered by element in the order of the structure's list, and are given only where an element's atoms differ by 0.05 e or more.", "A Bader charge is not an oxidation state: in a salt it's usually smaller, and in an alloy it also counts how the atoms share the space.", "Our own script averages the atoms' charges, and gives any maximum of the density on a bond between two like atoms of a non-metal or metalloid to those atoms.", "Electrons between the atoms, as in an electride, count as an atom's unless the density has a maximum there."], "values": {"mean_charges_e": {"Zn": 0.97, "Sc": 1.85, "S": -1.28}, "charges_of_unlike_sites_e": {"S1": -1.31, "S2": -1.24}, "mean_basin_volumes_Å3": {"Zn": 14.2, "Sc": 10.6, "S": 28.9}}, "structure": {"cell": {"a": 10.609}, "sites": [["Zn", "4a", 0, 0, 0], ["Sc", "4c", 0.25, 0.25, 0.25], ["Sc", "16e", 0.6282, 0.6282, 0.6282], ["S", "16e", 0.3829, 0.3829, 0.3829], ["S", "16e", 0.871, 0.871, 0.871]], "relaxed_in": "r²SCAN", "starting_structure": "a calculated one from the Alexandria database"}, "ground_state": {"method": "r²SCAN", "program": "our DFT code", "energy_above_hull_meV_per_atom": 62, "magnetic_order": "none"}, "notes_on_the_results": {"notes": ["The remaining notes are on the crystal's structure and ground state.", "The ground state's Fermi level lies about 0.6 eV above a gap of about 1.8 eV, with 1 electron between them for every 14 atoms."]}, "run_times": {"this_property": ["Our DFT code, r²SCAN single point with Bader charges (14 atoms, 7×7×7 k-mesh): 26 s on 4 vCPUs (AMD EPYC)."]}}